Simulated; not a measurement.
{"formula": "IrAs3", "space_group": "Im-3", "property": "point defect", "of": {"defect": "Si on As's site"}, "method": {"name": "r²SCAN supercell at one k-point, searched from several starting structures in PBEsol, corrected for its size, and set against HSE06's band edges", "program": "VASP 6.6.1, with our DFT code for the band edges and the permittivity, and pydefect 0.10.1 for the correction", "known_error": "Twenty-four acceptors' levels were 0.26 eV from measured ones on average, and mostly too deep; formation energies were 0.5 eV off for Schottky and Frenkel pairs, nearly all in halides, and a like calculation of neutral oxygen vacancies was 0.8 eV off."}, "notes": ["Charges from +1 to −1 were calculated, in a supercell of 64 atoms whose images lie 12.0 Å apart. There, at one mean-value k-point, away from Γ, VASP relaxed eight defect structures with PBEsol, and then, with r²SCAN, the best at each charge that the defect held. A relaxation stops, often at its first step in the second functional, once it is predicted to gain under 4 meV more in the first or 8 meV in the second, and that gain is counted. One that runs out of steps may have up to 50 meV left. The size correction (after Kumagai and Oba) uses a static permittivity of 18.9, from our DFT code's perturbation theory with r²SCAN. That functional gives this crystal a direct gap of only 0.39 eV, so the permittivity is a rough one, from a coarse k-mesh that avoids the points of high symmetry.", "This method can miss carriers that trap themselves on low-spin Co in its oxides, so it may miss one on Ir here, and a shallow level may in truth be deep.", "Only the nearest neighbours are listed, so longer bonds may be left out."], "caution": "The crystal's structure or ground state is in some doubt; see the notes after the results.", "structure": {"cell": {"a": 8.514}, "sites": [["Ir", "8c", 0.25, 0.25, 0.25], ["As", "24g", 0, 0.1451, 0.3479]], "relaxed_in": "r²SCAN", "starting_structure": "a measured one from the Crystallography Open Database"}, "values": {"host_band_gap_eV": 0.75, "stable_charges": [0, -1], "transition_levels": [{"charges": "0/-1", "above_valence_band_eV": 0.0, "below_conduction_band_eV": 0.75, "kind": "shallow acceptor"}], "formation_energy_with_fermi_level_at_valence_band_top_eV": {"0": -0.07, "-1": -0.07}, "formation_energy_with_fermi_level_in_mid_gap_eV": -0.45, "growth_for_these_energies": {"favours_the_defect": "most", "chemical_potentials_from_elements_at_0_K_eV": {"Si": -0.16, "As": -0.16}, "in_equilibrium_with": ["solid Ir₃Si₅ from the Materials Project", "solid IrSi₃As₃ from our own calculations"]}}, "ground_state": {"method": "r²SCAN", "program": "our DFT code", "energy_above_hull_meV_per_atom": 0, "magnetic_order": "none"}, "notes_on_the_results": {"notes": ["Aligned by the mean electrostatic potential, HSE06's valence-band top lies 0.13 eV below r²SCAN's, and its conduction-band bottom 0.25 eV above r²SCAN's, whose gap is 0.37 eV with the supercell's settings. These values leave out spin–orbit coupling, which widens the ground state's gap by 0.03 eV. Unless it is said below, a deep level stays put while those edges move, so its depth changes by that edge's shift.", "The level (0/−1) is shallow: no deeper state of its hole was found by a search that began in PBEsol, and a hydrogen-like model with a calculated band mass of 0.089 free-electron masses binds it by under 0.01 eV.", "At a charge of −1, it has 2 Ir at 2.40 Å and 2 As at 2.43 to 2.54 Å, where As had 2 Ir at 2.45 Å and 2 As at 2.47 to 2.59 Å.", "When neutral it costs about nothing, so it mixes freely with the host.", "The remaining notes are on the crystal's structure and ground state.", "In r²SCAN, a gap as narrow as this crystal's is often half the real one, or less."]}, "run_times": {"this_property": ["Our DFT code, r²SCAN single point (16 atoms, 3×3×3 k-mesh): 6 s on 4 vCPUs (AMD EPYC).", "Our DFT code, HSE06 single point (16 atoms, 4×4×4 k-mesh): 39 s on 16 vCPUs (AMD EPYC).", "Our DFT code, r²SCAN single point with band energies (16 atoms, 4×4×4 k-mesh, bands at 4 k-points): 13 s on 4 vCPUs (AMD EPYC).", "Our DFT code, r²SCAN DFPT permittivity and Born charges with their ground state (16 atoms, 3×3×3 k-mesh): 4.1 min on 16 vCPUs (AMD EPYC).", "Our DFT code, r²SCAN DFPT Γ-point phonons with their ground state (16 atoms, 3×3×3 k-mesh): 8.6 min on 16 vCPUs (AMD EPYC).", "pydefect, finite-size charge corrections, 7 runs: 2 s each on 4 vCPUs (Intel Xeon), summing to 14 s.", "Its runs, timed or not, include those on the perfect crystal, and any on an element, but not those behind its hull of competing phases."]}}